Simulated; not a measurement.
{"formula": "Co2Ni", "space_group": "Cmcm", "property": "optical response and colour of a metal", "method": {"name": "r²SCAN", "program": "dft", "known_error": "In our tests on 21 metals, its reflectance near 633 nm missed the measured one by 4 percentage points in the median, but by 19 to 28 in copper, TiN and AuAl₂, and in an earlier test by 38 in VN."}, "notes": ["The spectrum is that of independent particles, without local fields or spin–orbit coupling. The free electrons' damping isn't calculated, but taken as 0.1 eV. The transitions between bands are smeared by 0.1 eV, and their lifetimes, which would smooth peaks and dips, are left out.", "A reflectance is a flat surface's at normal incidence, and the colour is that of its mirror reflection in daylight. They and ε are means over polarisations. The film is free-standing and has that mean ε, and the sunlight is AM1.5G. The sphere is far smaller than the wavelength, and a value for a range is a mean over photon energy.", "These are the figures of the magnetic order that is given, and can change much with that order. The plasma energy and colour can be far off if the moments are false.", "The lowest plasmon is taken as the first energy at which ε₁ rises through zero with an ε₂ under 2, or under 5 if that zero is sharp.", "The remaining notes are on the crystal's structure and ground state.", "r²SCAN puts the magnetic metals Cr, Fe and Co too low in energy beside many of their compounds, so one that has been made can seem unstable, most of all where that element is among its competing phases.", "r²SCAN can give a metal moments that are too large, or that the real one lacks, and can choose the wrong order."], "values": {"unscreened_plasma_energy_of_free_electrons_eV": 6.45, "polarisation_of_plasmon_and_onset": "none, as they are those of the mean ε", "lowest_plasmon_eV": null, "interband_onset_eV": null, "reflectance_percent": {"450 nm": 69, "550 nm": 70, "633 nm": 69, "650 nm": 69}, "permittivity_at_633_nm": {"ε1": -12, "ε2": 35}, "interband_ε2": {"0.5 eV": 33, "0.75 eV": 30, "1 eV": 36, "1.25 eV": 42, "1.5 eV": 40, "2 eV": 33, "3 eV": 13, "5 eV": 4.2}, "plasmonic_quality_−ε1/ε2_at_633_nm": 0.36, "colour_CIELAB": {"L*": 87, "a*": -1, "b*": 0, "C*": 1}, "sunlight_absorbed_by_an_opaque_piece_percent": 30, "daylight_through_a_10_nm_film_percent": 13, "width_of_hyperbolic_range_eV": 0.0, "absorption_of_a_small_sphere_in_water_um2_per_um3": {"400 to 700 nm": 10, "700 to 1350 nm": 3.4}, "mean_interband_ε2_from_800_to_2500_nm": 36}, "structure": {"cell": {"a": 7.41, "b": 4.304, "c": 3.984}, "sites": [["Co", "8g", 0.1675, 0.1626, 0.25], ["Ni", "4c", 0, 0.6608, 0.25]], "relaxed_in": "r²SCAN", "starting_structure": "a calculated one from the Alexandria database"}, "ground_state": {"method": "r²SCAN", "program": "dft", "energy_above_hull_meV_per_atom": 15, "magnetic_order": "ferromagnetic"}, "notes_on_the_results": {"notes": ["The free electrons' plasma energy is 6.45 eV (6.5 along a, 6.4 along b and 6.4 along c). The mean ε₁ first rises through zero at 6.41 eV, but with an ε₂ of 3.6 that is too damped to count as a plasmon. With such a loss a zero counts only if its width is under a fifth of its energy, and this one's width is 1.37 eV. The mean ε has no plasmon up to 24 eV.", "Up to 8 eV, the mean ε₂ of the transitions between bands has local peaks of 42 at 1.3 eV and 6.8 at 6.9 eV. It is already over 1 at 0.3 eV, the lowest energy that is looked at, so no onset is given.", "At 633 nm, depending on the polarisation, it reflects 67% along a, 70% along b and 69% along c, a contrast of 3 points.", "The absorption of a small sphere of it in water has no strong, clear peak between 0.5 and 5 eV, but rises to 126 μm² per μm³ by 5 eV. The sphere's plasmon needs ε₁ near −3.5 and a small ε₂.", "From 1.29 eV to 1.58 eV, ε₁ is negative for one polarisation and positive for another, and that is the widest of several such stretches. But to count as hyperbolic it has to be larger in size than ε₂ in both, and no such range is 0.05 eV wide. Within that stretch it comes nearest at 1.48 eV, where ε is −9.4 + 39i along a, 3.3 + 44i along b and −12 + 41i along c."]}, "run_times": {"this_property": ["r²SCAN single point with independent-particle optics (6 atoms, 1,344 k-points, 52 empty bands, spin-polarised): 28 min on 16 vCPUs (AMD EPYC)."]}}